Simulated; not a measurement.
{"formula": "PbMoO4", "space_group": "I4_1/a", "property": "relaxed structure and ground state", "method": {"name": "revPBE+D3", "program": "dft", "in_general": "The crystal is relaxed with density functional theory in a plane-wave PAW code, using revPBE+D3, with spin. That is revPBE, a GGA functional, with the D3(BJ) correction for dispersion forces. DFT starts from a learned potential's guess (PET-MAD or PET-OMat) where that lies near the starting structure, and from the starting structure too where the guess goes far. A few collinear magnetic orders are tried wherever a moment survives, and the relaxation keeps the starting symmetry unless such an order lowers it. All this is at 0 K, for perfectly ordered crystals, without zero-point energy, spin–orbit coupling or a Hubbard U.", "caveats": ["Spin–orbit coupling, which is left out, may narrow this gap. In our tests on 186 insulators with lead, pooled over methods from PBE and r²SCAN to hybrids and G₀W₀, it took 0.3 eV off the gap in the median, and up to 1.4."]}, "caution": "Some of these results are doubtful; see the notes after them.", "values": {"volume_Å3_per_atom": 15.25, "density_g_per_cm3": 6.66, "formation_energy_eV_per_atom": -1.784, "band_gap_eV": 2.76, "least_direct_gap_eV": 2.88, "magnetic_order": "none"}, "structure": {"origin_choice": 2, "cell": {"a": 5.471, "c": 12.229}, "sites": [["Pb", "4a", 0, 0.25, 0.125], ["Mo", "4b", 0, 0.25, 0.625], ["O", "16f", 0.1365, 0.0149, 0.7056]], "relaxed_in": "revPBE+D3", "starting_structure": "a measured one from the Crystallography Open Database", "before_relaxation": {"space_group": "I4_1/a", "origin_choice": 2, "cell": {"a": 5.431, "c": 12.106}, "sites": [["Pb", "4a", 0, 0.25, 0.125], ["Mo", "4b", 0, 0.25, 0.625], ["O", "16f", 0.1366, 0.0148, 0.7061]]}}, "measured": ["Measured at an unlisted temperature: a = 5.431 Å and c = 12.106 Å (Leciejewicz, Zeitschrift für Kristallographie 121, 158, 1965; COD 9008105). The relaxed volume is 2.5% larger. In the measured cell, the relaxed fractional coordinates put every atom within 0.01 Å of its measured place."], "notes_on_the_results": {"notes": ["Relaxed PbMoO₄: space group I4_1/a, 12 atoms in the primitive cell, 15.25 Å³ per atom, 6.66 g/cm³", "Neighbours: Pb has 8 O (4 at 2.64 and 4 at 2.65 Å) [PbO₈ triangular dodecahedron]. Mo has 4 O at 1.78 Å [MoO₄ tetrahedron]. O has 1 Mo at 1.78 Å and 2 Pb at 2.64 and 2.65 Å. The shortest Pb–Mo distance is 3.87 Å.", "Formation energy: −1.784 eV per atom, from fcc Pb (space group Fm-3m), bcc Mo (space group Im-3m) and O₂ molecules.", "D3's coefficients for Mo aren't steady in this crystal. As its lengths go from 85% to 102%, their change moves D3's energy by 93 meV per atom, by the program s-dftd3. In our tests of HSE06+D3, crystals in which it moved by over 8 meV per atom typically came out 2% larger in volume than in r²SCAN+rVV10, and others 3% smaller. So this cell and its energy may be false.", "Magnetism: no moments survive from a start with parallel spins.", "Band gap (revPBE+D3): 2.76 eV, indirect, from a point near k = (0.34, 0.4, 0) to a point near k = (0.47, 0.03, 0.08). The least direct gap is 2.88 eV, at a point near k = (0.47, 0.02, 0). Spin–orbit coupling, which is left out, may narrow this gap. In our tests on 186 insulators with lead, pooled over methods from PBE and r²SCAN to hybrids and G₀W₀, it took 0.3 eV off the gap in the median, and up to 1.4. Here k is in the reciprocal axes of the conventional cell."], "on_the_method": {"caveats": ["D3's coefficients for Mo aren't steady in this crystal. As its lengths go from 85% to 102%, their change moves D3's energy by 93 meV per atom, by the program s-dftd3. In our tests of HSE06+D3, crystals in which it moved by over 8 meV per atom typically came out 2% larger in volume than in r²SCAN+rVV10, and others 3% smaller. So this cell and its energy may be false.", "D3's coefficients change steeply with this crystal's size, which may have given it a false cell, energy, modulus or magnetic order."]}}, "run_times": {"this_calculation": ["revPBE+D3 single point (12 atoms, 75 k-points, spin-polarised): 8 s on 4 vCPUs (Intel Xeon).", "revPBE+D3 relaxation (12 atoms, 75 k-points, 7 steps): 15 s on 4 vCPUs (Intel Xeon).", "revPBE+D3 relaxation (12 atoms, 200 k-points, 2 steps): 8 s on 16 vCPUs (Intel Xeon).", "revPBE+D3 single point with band energies, 3 runs (12 atoms, 75 k-points): from 5 s (bands at 15 k-points) to 17 s (bands at 51 k-points) on 4 vCPUs (Intel Xeon), summing to 32 s.", "s-dftd3, D3 dispersion energies at several volumes (12 atoms): 1 s on 4 vCPUs (AMD EPYC).", "Together these used 5.9 vCPU-minutes."]}}